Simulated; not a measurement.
{"formula": "CaSc2Te4", "space_group": "P2/m", "property": "Seebeck coefficient against doping and temperature", "of": {"carriers": "electrons"}, "method": {"name": "Boltzmann equation at a constant relaxation time, on HSE06's bands with spin–orbit coupling, as our own script fitted them to its levels and r²SCAN's", "program": "The DFT code and BoltzTraP2 26.3.1", "known_error": "In our tests on 16 doped crystals with gaps under 1 eV in r²SCAN, it missed 66 measured coefficients by 20 μV/K in the median, and nine in ten by under 70."}, "notes": ["BoltzTraP2 interpolated the bands from 311 k-points that symmetry leaves distinct, and misses further points near the edges by about 1 meV.", "The undoped values hang on the gap, and the coefficient above all on the assumption that electrons and holes have the same relaxation time. At 300 K they hold only for a perfect crystal, since a real one's defects can outnumber so few carriers. At 300 K the coefficient can be tens of μV/K off, since the sums count no state over 18 kT from the Fermi level.", "Each mass is that of one parabolic band with as many electrons and the same conductivity or Seebeck coefficient. Those are of the electrons alone, and count the undoped crystal's own among them.", "The values without an axis are for grains of all orientations side by side. In so low a symmetry the axes are the conductivity's principal ones, which are found anew at each doping and temperature.", "While one sign of carrier conducts, the coefficient depends on how the relaxation time changes with energy, and not on its length. The second set of values has scattering in proportion to the density of states, which in doped crystals missed measurements by more, nearly always falling short, and sometimes had the wrong sign.", "Doping only moves the Fermi level in the static crystal's bands, which is crude at 10²¹ per cm³. Phonon drag and polarons are left out, and whether the crystal can be so doped or so heated isn't calculated.", "The remaining notes are on the crystal's structure and ground state.", "The ground state's two gaps alone don't show whether spin–orbit coupling has inverted the bands.", "With spin–orbit coupling a gap in r²SCAN+rVV10 is usually too narrow, unless the bands are inverted, so it needn't be nearer the real one than the gap without."], "caution": "The crystal's structure or ground state is in some doubt; see the notes after the results.", "structure": {"cell": {"a": 7.175, "b": 4.211, "c": 7.577, "beta": 107.71}, "sites": [["Ca", "1a", 0, 0, 0], ["Sc", "1f", 0, 0.5, 0.5], ["Sc", "1g", 0.5, 0, 0.5], ["Te", "2m", 0.2457, 0, 0.7289], ["Te", "2n", 0.2647, 0.5, 0.2661]], "relaxed_in": "r²SCAN+rVV10", "starting_structure": "a calculated one, made by putting other elements into a structure from the Materials Project or the Crystallography Open Database and relaxing it with the learned potential PET-OMat"}, "values": {"net_doping_per_cm3": [1e+18, 1e+19, 1e+20, 1e+21], "seebeck_coefficient_microvolt_per_K": {"300 K": [-442, -250, -105, -37], "600 K": [-528, -363, -188, -70], "900 K": [-116, -398, -246, -99]}, "seebeck_coefficient_with_scattering_by_density_of_states_microvolt_per_K": {"300 K": [-378, -189, -45, -17], "600 K": [-387, -278, -108, -31], "900 K": [166, -246, -159, -46]}, "seebeck_coefficient_by_axis_microvolt_per_K": {"best conducting": {"300 K": [-442, -250, -101, -35], "600 K": [-528, -357, -181, -68], "900 K": [-156, -396, -239, -96]}, "second": {"300 K": [-439, -247, -99, -32], "600 K": [-530, -352, -177, -63], "900 K": [-74, -394, -231, -92]}, "third": {"300 K": [-480, -294, -169, -49], "600 K": [-520, -453, -266, -89], "900 K": [-96, -418, -316, -117]}}, "conductivity_over_relaxation_time_1e18_per_ohm_m_s": {"300 K": [0.068, 0.67, 6.2, 50], "600 K": [0.064, 0.62, 5.9, 48], "900 K": [0.21, 0.6, 5.5, 46]}, "conductivity_over_relaxation_time_by_axis_1e18_per_ohm_m_s": {"best conducting": {"300 K": [0.11, 1.1, 9.8, 68], "600 K": [0.099, 0.95, 8.9, 67], "900 K": [0.29, 0.89, 8.1, 64]}, "second": {"300 K": [0.087, 0.86, 7.7, 50], "600 K": [0.078, 0.75, 6.9, 48], "900 K": [0.23, 0.68, 6.2, 46]}, "third": {"300 K": [0.0088, 0.089, 1.3, 30], "600 K": [0.016, 0.14, 1.8, 30], "900 K": [0.11, 0.22, 2.2, 29]}}, "undoped_seebeck_coefficient_microvolt_per_K": {"300 K": 198, "600 K": 67, "900 K": 22}, "undoped_seebeck_coefficient_with_scattering_by_density_of_states_microvolt_per_K": {"300 K": 657, "600 K": 348, "900 K": 233}, "undoped_seebeck_coefficient_by_axis_microvolt_per_K": {"best conducting": {"300 K": 74, "600 K": 0, "900 K": -21}, "second": {"300 K": 382, "600 K": 189, "900 K": 117}, "third": {"300 K": 106, "600 K": -33, "900 K": -78}}, "undoped_conductivity_over_relaxation_time_1e18_per_ohm_m_s": {"300 K": 3.4e-05, "600 K": 0.019, "900 K": 0.21}, "undoped_conductivity_over_relaxation_time_by_axis_1e18_per_ohm_m_s": {"best conducting": {"300 K": 4.7e-05, "600 K": 0.026, "900 K": 0.29}, "second": {"300 K": 4e-05, "600 K": 0.022, "900 K": 0.24}, "third": {"300 K": 1.5e-05, "600 K": 0.009, "900 K": 0.11}}, "undoped_carriers_of_each_sign_per_cm3": {"300 K": 190000000000000.0, "600 K": 1.2e+17, "900 K": 1.6e+18}, "fermi_level_above_the_conduction_band_bottom_eV": {"300 K": [-0.07, 0.0, 0.1, 0.35], "600 K": [-0.19, -0.07, 0.07, 0.34], "900 K": [-0.29, -0.17, 0.02, 0.32]}, "conductivity_mass_in_electron_masses": {"300 K": [0.42, 0.42, 0.45, 0.57], "600 K": [0.45, 0.46, 0.48, 0.58], "900 K": [0.5, 0.5, 0.51, 0.61]}, "seebeck_mass_in_electron_masses": {"300 K": [0.67, 0.68, 0.82, 1.2], "600 K": [0.83, 0.84, 0.93, 1.2], "900 K": [0.96, 0.97, 1.0, 1.2]}, "highest_power_factor_over_relaxation_time_1e10_W_per_m_K2_s": {"300 K": 7.8, "600 K": 26, "900 K": 48}, "doping_at_that_power_factor_per_cm3": {"300 K": 5e+20, "600 K": 5e+20, "900 K": 6e+20}, "seebeck_coefficient_at_that_power_factor_microvolt_per_K": {"300 K": -56, "600 K": -102, "900 K": -129}, "with_a_coefficient_of_at_least_100_microvolt_per_K": {"highest_power_factor_over_relaxation_time_1e10_W_per_m_K2_s": {"300 K": 7.0}, "doping_at_that_power_factor_per_cm3": {"300 K": 1e+20}, "seebeck_coefficient_at_that_power_factor_microvolt_per_K": {"300 K": -100}}, "gap_of_these_bands_eV": 0.54}, "ground_state": {"method": "r²SCAN+rVV10", "program": "dft", "energy_above_hull_meV_per_atom": 19, "magnetic_order": "none"}, "notes_on_the_results": {"notes": ["The bands are r²SCAN's, corrected by a fit to HSE06's own levels at 55 k-points. Near the edges the fit misses a point that is left out of it by about 2 meV, on average.", "The bands have a gap of 0.54 eV, against a gap of 0.19 eV in r²SCAN with spin–orbit coupling. HSE06 was made self-consistent on a thin k-mesh, which can widen a narrow gap by about 0.05 eV.", "Within 0.3 eV of their bottom, the conduction bands have minima at Γ (one valley), at the zone-boundary point k = (0.5, 0.5, −0.5) (one valley, 0.10 eV higher) and at the zone-boundary point k = (0.5, 0.5, −0.5) (one valley, 0.23 eV higher). Here k is in the reciprocal axes of the conventional cell. Valleys with a barrier of under 15 meV between them count as one.", "The undoped crystal's own electrons and holes change the coefficient by 10 μV/K or more up to 10¹⁸ per cm³ at 600 K and up to 10¹⁹ at 900 K, and the second set's often at heavier doping and lower temperature too. Those values hang on the gap, and on giving electrons and holes the same relaxation time.", "The highest power factor is sought among the dopings of 10¹⁷ to 10²¹ per cm³ that give the coefficient the carriers' own sign, and leave the Fermi level within 0.5 eV of the gap. At 300 K its coefficient is under 100 μV/K in size, so the carriers' own conduction of heat would leave a poor thermoelectric.", "The remaining notes are on the crystal's structure and ground state.", "In r²SCAN+rVV10, a gap as narrow as this crystal's is often half the real one, or less."]}, "run_times": {"this_property": ["r²SCAN single point, 2 runs (7 atoms): 7 s (48 k-points) and 15 s (180 k-points) on 4 vCPUs (AMD EPYC).", "r²SCAN single point with band energies (7 atoms, 96 k-points, bands at 180 k-points): 13 s on 16 vCPUs (AMD EPYC).", "r²SCAN single point with band energies (7 atoms, 96 k-points, bands at 5 k-points): 11 s on 4 vCPUs (AMD EPYC).", "r²SCAN+SOC single point with band energies, 7 runs (7 atoms, 96 k-points): from 7 s (bands at 10 k-points) to 27 s (bands at 56 k-points) on 16 vCPUs, summing to 2.2 min.", "Gaussian-process model of a hybrid's correction to the bands, 3 runs: 1 s each on 4 vCPUs (AMD EPYC), summing to 3 s.", "HSE06+SOC single point with band energies, 2 runs (7 atoms, 16 k-points, light settings): 99 s (bands at 25 k-points) and 99 s (bands at 20 k-points) on 16 vCPUs (AMD EPYC).", "BoltzTraP2, band interpolation and Boltzmann transport (7 atoms, 6 bands, 311 irreducible k-points): 20 s on 4 vCPUs (AMD EPYC).", "BoltzTraP2, band interpolation and search for valleys (7 atoms, 6 bands, 311 irreducible k-points): 18 s on 4 vCPUs (AMD EPYC).", "Together these used 96 vCPU-minutes."]}}